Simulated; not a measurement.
{"formula": "InAtBr", "space_group": "Cm", "property": "refractive index and optical absorption", "method": {"name": "r²SCAN+rVV10 by independent particles, moved to HSE06's gap, without excitons, local fields, phonons or spin–orbit coupling", "program": "dft", "known_error": "In our tests on 54 crystals with direct gaps over 1.2 eV, it missed the refractive index measured below the gap by 3% on average, while Abbe numbers were about a quarter too high, and absorption near the edge was often only half the measured."}, "notes": ["If p, d or f levels of At form a band edge, spin–orbit coupling mixes them, which can brighten a weak or forbidden transition, though not one that parity forbids.", "The onsets share the error of HSE06's gap. We have no test against measurement on compounds of Po or At, and in our tests on 56 of Tl, Pb or Bi, HSE06 without spin–orbit coupling missed the measured gap by 0.5 eV on average, and was usually too wide.", "Coordinates of k are in the reciprocal axes of the conventional cell.", "The remaining notes are on the crystal's structure and ground state.", "Nearly all the compounds of At from which the hull is built are copies of like elements' compounds, so a missing competing phase is likelier than usual.", "Spin–orbit coupling, left out unless a result names it, is strong in At. In our r²SCAN tests it raised four astatides' formation energies by 0.2 eV per At atom, lowered KAtF₄'s by as much, and narrowed the astatides' gaps by up to 0.9 eV.", "The gap in r²SCAN+rVV10 is typically 20 to 30% too narrow, by our tests.", "With spin–orbit coupling a gap in r²SCAN+rVV10 is usually too narrow, so it needn't be nearer the real one than the gap without."], "caution": "Some of these results are doubtful; see the notes after them.", "values": {"refractive_index_at_long_wavelengths": 2.27, "electronic_permittivity": 5.14, "refractive_index_at_589_nm": 2.45, "refractive_index_at_589_nm_by_polarisation": {"at 25° from c": 2.21, "at 14° from a": 2.44, "along b": 2.68}, "birefringence_at_long_wavelengths": 0.328, "birefringence_at_589_nm": 0.463, "abbe_number": 7.9, "onset_of_direct_absorption_at_1_per_μm_eV": 3.07, "onset_above_band_gap_eV": 0.36, "onset_of_direct_absorption_at_10_per_μm_eV": 3.2, "direct_absorption_at_589_nm_per_μm": 0, "efficiency_of_an_ideal_solar_cell_0.5_μm_thick_by_direct_absorption_percent": 3.2}, "structure": {"cell": {"a": 8.949, "b": 11.138, "c": 6.203, "beta": 128.73}, "sites": [["In", "2a", 0, 0, 0], ["In", "2a", 0.4647, 0, 0.9487], ["At", "4b", 0.1969, 0.212, 0.0804], ["Br", "2a", 0.6441, 0, 0.586], ["Br", "2a", 0.9658, 0, 0.3841]], "relaxed_in": "r²SCAN+rVV10", "starting_structure": "a guess, made by putting other elements into another crystal's structure, with its cell estimated from like compounds, by learned potentials and a fit to DFT's volumes"}, "ground_state": {"method": "r²SCAN+rVV10", "program": "dft", "energy_above_hull_meV_per_atom": 36, "magnetic_order": "none"}, "notes_on_the_results": {"notes": ["Every transition is moved up by 0.47 eV, which makes the least direct gap 3.07 eV, as in HSE06. The band gap in HSE06 is 2.71 eV, and without phonons nothing is absorbed between the two.", "The transition across r²SCAN+rVV10's least direct gap, at a point near k = (0.71, 0.14, −0.15), is weak: its Kane energy 2|p|²/m is 0.16 eV, as a mean over polarisations. The first transition at that point whose mean Kane energy is 1 eV or more lies 0.96 eV higher.", "The polarisations' onsets lie close together: their spread, from where one reaches 1 per μm to where all do, is 0.02 eV.", "Up to 10 eV, the mean ε₂, smoothed by 0.1 eV, has peaks of 4.8 at 3.4 eV, 7.7 at 4.5 eV and 5.7 at 5.9 eV.", "Sunlight (AM1.5G) offers 3.9 mA/cm² above the band gap of 2.71 eV, of which a film 500 nm thick on a mirror, with no reflection at its front, absorbs 1.5 by direct transitions. With only the radiative loss of a perfect absorber with that gap, a film's efficiency would be 3.2%. With so indirect a gap a real film also absorbs with a phonon's help, as silicon does, and could be far more efficient.", "Spin–orbit coupling, which is left out, narrows the least direct gap by 0.41 eV, and may move the onsets by as much. The Abbe number would be lower, with the edge so near to blue light. A solar cell's efficiency could be far from this one.", "The remaining notes are on the crystal's structure and ground state.", "The crystal's relaxation moved far from the starting structure.", "The crystal's relaxation began in space group P1 with 6 atoms in the primitive cell, and ended within 0.03 Å of the higher symmetry of space group Cm."]}, "run_times": {"this_property": ["HSE06 single point with band energies (6 atoms, 45 k-points, bands at 10 k-points): 61 s on 16 vCPUs (Intel Xeon).", "r²SCAN+rVV10 single point with independent-particle optics, 2 runs (6 atoms, 80 k-points): 1.8 min (1 k-point for the optics, 17 empty bands) and 18 min (41 empty bands, k·p interpolation between the k-points) on 4 vCPUs (Intel Xeon).", "Together these used 94 vCPU-minutes."]}}